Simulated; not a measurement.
{"formula": "CsPbI2Br", "space_group": "Pnma", "property": "relaxed structure and ground state", "method": {"name": "optB86b-vdW", "program": "VASP 6.6.1", "in_general": "The crystal is relaxed with density functional theory in VASP, a plane-wave PAW code, using optB86b-vdW, a nonlocal van der Waals functional, with spin. DFT starts from a learned potential's guess (PET-MAD or PET-OMat) where that lies near the starting structure, and from the starting structure too where the guess goes far. A few collinear magnetic orders are tried wherever a moment survives, and the relaxation keeps the starting symmetry unless such an order lowers it. All this is at 0 K, for perfectly ordered crystals, without zero-point energy, spin–orbit coupling or a Hubbard U. VASP gives the energies, forces and stresses, and our own optimiser moves the atoms and the cell, with the stress corrected for the finite cutoff.", "caveats": ["Spin–orbit coupling, which is left out, may narrow this gap. In our tests on 186 insulators with lead, pooled over methods from PBE and r²SCAN to hybrids and G₀W₀, it took 0.3 eV off the gap in the median, and up to 1.4.", "The real perovskite has I and Br mixed. This is an ordered model of it."]}, "values": {"volume_Å3_per_atom": 44.46, "density_g_per_cm3": 5.03, "formation_energy_eV_per_atom": -1.135, "band_gap_eV": 1.87, "least_direct_gap_eV": 1.87, "magnetic_order": "none"}, "structure": {"cell": {"a": 9.025, "b": 11.641, "c": 8.464}, "sites": [["Cs", "4c", 0.0868, 0.25, 0.4999], ["Pb", "4a", 0, 0, 0], ["I", "8d", 0.199, 0.5499, 0.6919], ["Br", "4c", 0.4804, 0.25, 0.5907]], "relaxed_in": "optB86b-vdW", "starting_structure": "a guess, made by putting Br on a third of the I sites of the black orthorhombic CsPbI3 from the Crystallography Open Database", "before_relaxation": {"space_group": "Pnma", "cell": {"a": 8.708, "b": 12.264, "c": 8.427}, "sites": [["Cs", "4c", 0.0616, 0.25, 0.4799], ["Pb", "4a", 0, 0, 0], ["I", "8d", 0.1987, 0.5327, 0.6955], ["Br", "4c", 0.497, 0.25, 0.5646]]}}, "notes_on_the_results": {"notes": ["Relaxed CsPbI₂Br: space group Pnma, 20 atoms in the primitive cell, 44.46 Å³ per atom, 5.03 g/cm³", "Neighbours: Cs has 2 Br at 3.60 and 3.63 Å and 6 I (2 at 3.84, 2 at 3.98 and 2 at 4.00 Å). Pb has 2 Br at 3.01 Å and 4 I at 3.22 Å [PbBr₂I₄ octahedron]. I has 2 Pb at 3.22 Å (148° apart) and 3 Cs (1 at 3.84, 1 at 3.98 and 1 at 4.00 Å). Br has 2 Pb at 3.01 Å (150° apart) and 2 Cs at 3.60 and 3.63 Å.", "DFT ends in this structure both from the starting structure and from a learned potential's guess.", "Formation energy: −1.135 eV per atom, from bcc Cs (space group Im-3m), fcc Pb (space group Fm-3m), solid I₂ (space group Cmce) and solid Br₂ (space group Cmce).", "Magnetism: no moments survive from a start with parallel spins.", "Band gap (optB86b-vdW): 1.87 eV, direct, at Γ. Spin–orbit coupling, which is left out, may narrow this gap. In our tests on 186 insulators with lead, pooled over methods from PBE and r²SCAN to hybrids and G₀W₀, it took 0.3 eV off the gap in the median, and up to 1.4."]}, "run_times": {"this_calculation": ["The learned potential PET-MAD, first guess at the structure, which DFT may not use (20 atoms): 11 s on 4 vCPUs (AMD EPYC).", "VASP, optB86b-vdW single point, 2 runs (20 atoms, 8 k-points, spin-polarised, light settings): 2.2 min each on 32 vCPUs (AMD EPYC).", "The learned potential PET-OMat, finite-difference Hessian to precondition DFT's relaxation, 3 runs (20 atoms): 8 to 10 s each on 4 vCPUs (AMD EPYC), summing to 27 s.", "VASP, optB86b-vdW relaxation, 3 runs (20 atoms): from 5.3 min (24 k-points, 3 steps) to 9.7 min (4 k-points, 9 steps) on 32 vCPUs, summing to 22 min.", "VASP, optB86b-vdW single point with band energies (20 atoms, 18 k-points, bands at 51 k-points): 5.5 min on 32 vCPUs (Intel Xeon).", "Together these used 17 vCPU-hours."]}}